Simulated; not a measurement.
{"formula": "Yb", "space_group": "Fm-3m", "property": "relaxed structure and ground state", "method": {"name": "LDA", "program": "dft", "in_general": "The crystal is relaxed with density functional theory in a plane-wave PAW code, using LDA, the local density approximation, with spin. DFT starts from a learned potential's guess (PET-MAD or PET-OMat) where that lies near the starting structure, and from the starting structure too where the guess goes far. A few collinear magnetic orders are tried wherever a moment survives, and the relaxation keeps the starting symmetry unless such an order lowers it. All this is at 0 K, for perfectly ordered crystals, without zero-point energy, spin–orbit coupling, a Hubbard U or long-range dispersion forces."}, "notes": ["Yb's 4f electrons are in the valence. Functionals often place such levels poorly, and we haven't tested LDA on them."], "values": {"volume_Å3_per_atom": 29.69, "density_g_per_cm3": 9.68, "formation_energy_eV_per_atom": 0.0, "band_gap_eV": 0.0, "magnetic_order": "none"}, "structure": {"cell": {"a": 4.915}, "sites": [["Yb", "4a", 0, 0, 0]], "relaxed_in": "LDA", "starting_structure": "a measured one from the Crystallography Open Database", "before_relaxation": {"space_group": "Fm-3m", "cell": {"a": 5.486}, "sites": [["Yb", "4a", 0, 0, 0]]}}, "measured": ["Measured at an unlisted temperature: a = 5.486 Å (Spedding et al., Acta Crystallographica, 1956; COD 9010997). The relaxed volume is 28.1% smaller."], "notes_on_the_results": {"notes": ["Relaxed Yb: space group Fm-3m, 1 atom in the primitive cell, 29.69 Å³ per atom, 9.68 g/cm³", "Neighbours: Yb has 12 Yb at 3.48 Å [cuboctahedron].", "Formation energy: 0.000 eV per atom, from fcc Yb (space group Fm-3m).", "Magnetism: no moments. No lower state came from starting with parallel spins.", "Band gap (LDA): none, so it is a metal. The density of states at the Fermi level, averaged over about 0.1 eV, is 1.20 per eV per atom."]}, "run_times": {"this_calculation": ["LDA single point, 3 runs (1 atom): from 1 s (12×12×12 k-mesh, light settings) to 3 s (12×12×12 k-mesh, spin-polarised, light settings) on 4 vCPUs (AMD EPYC), summing to 6 s.", "LDA relaxation, 3 runs (1 atom): from 6 s (432 k-points, 10 steps) to 6 s (19×19×19 k-mesh, 3 steps) on 4 vCPUs (AMD EPYC), summing to 18 s.", "LDA single point with band energies (1 atom, 11×11×11 k-mesh, bands at 232 k-points): 2 s on 4 vCPUs (AMD EPYC).", "Together these used 1.7 vCPU-minutes."]}}